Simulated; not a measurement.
{"material": "Pm-3m HfIr₃(100) on Fm-3m Ni(100)", "family": "joints between two conductors", "design": {"substrate": "Ni", "film": "HfIr3", "fit": 1}, "method": "One abrupt interface between two stoichiometric slabs in vacuum, at 0 K, with the film strained to the substrate. Indices are on the axes of each space group's standard setting. Each crystal was relaxed beforehand in r²SCAN+rVV10 in VASP. The learned potential PET-MAD ranked its faces and endings, and with D3 chose the arrangement, and but for magnetic metals and some other magnets set the film's thinning and inner displacements and each slab's far face, which DFT holds as they are. r²SCAN+rVV10 in our DFT code (PAW, 480 eV, dipole correction) relaxed up to 6 Å on each side of the interface, and the same atoms of each slab alone, for up to three pairs of endings. The values are those of the pair with the highest work of separation less the cost of its two cuts, which is the potential's.", "check_against_measurements": {"summary": "The works were compared with published values for 30 pairs. The 6 pairs of solid elements, whose values rest on estimated surface energies, were 0.27 J/m² off (root mean square), but the 24 of a metal on a carbide, nitride or boride, mostly measured as liquid drops and then raised by 28% (the median by which the solid metals' calculated surface energies exceed their liquids' measured surface tensions), were 1.3 J/m² too high on average, and their differences hardly beat predicting none (1.15 against 1.26 J/m²). The work functions of 41 faces, nearly all of elements, were 0.31 eV off, and 0.11 eV too low on average. Works between other compounds, and the distance, are unchecked. About a fifth of the library was added after this comparison: most of its magnets, ordered alloys and semimetals, every crystal of over 24 atoms, and those with Pr, Nd or a noble gas.", "properties": {"work of separation": {"bar": "missed, with an error in a change of 1.18 J/m², against a bar of 0.45 and 1.44 for predicting no change", "least_change_taken_as_resolved": "1.45 J/m²"}, "contact potential": {"bar": "missed, with an error in a change of 0.41 eV, against a bar of 0.30 and 0.82 for predicting no change", "least_change_taken_as_resolved": "0.45 eV"}}}, "known_limit": "Where a line on other endings gives only their values, their warnings weren't printed. Such an ending may have a field, charge in its bands, next to no gap or rearranged atoms, as about half of those in a test of junctions did.", "warnings": ["Nothing tests whether the two crystals would react, or whether this interface could be grown. Other faces, endings or oxygen contents can give very different values."], "substrate": {"formula": "Ni", "space_group": "Fm-3m", "lattice_lengths_A": [3.469, 3.469, 3.469], "face": "(100)", "cells_in_the_ending": 1, "outer_planes_before_relaxing": "Ni, Ni at 1.7 Å", "bare_work_function_eV": 5.05}, "film": {"formula": "HfIr3", "space_group": "Pm-3m", "lattice_lengths_A": [3.926, 3.926, 3.926], "face": "(100)", "cells_in_the_ending": 1, "outer_planes_before_relaxing": "Ir₂, HfIr at 2.0 Å", "note": "The lattice lengths are the unstrained crystal's, and the bare levels the strained film's.", "bare_work_function_eV": 5.14}, "fit": "2 cells of HfIr₃(100) on 5 of Ni(100), with [01-1] along [01-3], in 30.1 Å² and 59 atoms; the film is strained by −1.2% and −1.2% in the plane and +1.1% along its normal", "values": {"work_of_separation_J_per_m2": 5.17, "shortest_distance_across_A": 2.43, "contact_potential_eV": 0.09}, "standard_errors": {}, "definitions": {"work_of_separation_J_per_m2": "The energy to part the interface into two relaxed slabs, with the film still strained.", "shortest_distance_across_A": "The shortest distance between an atom of the substrate and one of the film.", "contact_potential_eV": "The film's work function less the substrate's, on the bare faces that join."}, "search": ["the learned potential PET-MAD, with D3's dispersion, relaxed 32 placings of 2 pairs of endings, and has a work of separation of 5.48 J/m² for this one", "HfIr₃ ends, before relaxing and in one cell of its face, in Ir₂, HfIr at 2.0 Å", "in the search, ferromagnetic Ni kept its bulk's structure throughout"], "other_endings": ["in the same DFT with HfIr₃ ending in HfIr, Ir₂ at 2.0 Å, which ranks 0.28 J/m² behind: contact potential −0.14 eV and work of separation 4.88 J/m² (its joined cell's furthest atom, of Ir, moved 0.14 Å)"], "bonding": "shortest distance across 2.43 Å (Ir–Ni, the film's atom first); contacts within 1.17 times their covalent radii and 0.7 Å of both atoms' shortest: Ir–Ni 49.9 per nm² at 2.43–2.97 Å", "structure": {"cell_A": [[2.453, 4.906, 0.0], [-4.906, 2.453, 0.0], [0.0, 0.0, 35.84]], "symbols": "Ni Ni Ni Ni Ni Ni Ni Ni Ni Ni Ni Ni Ni Ni Ni Ni Ni Ni Ni Ni Ni Ni Ni Ni Ni Ni Ni Ni Ni Ni Ni Ni Ni Ni Ni Hf Ir Ir Ir Hf Ir Ir Ir Hf Ir Ir Ir Hf Ir Ir Ir Hf Ir Ir Ir Hf Ir Ir Ir", "substrate_atoms": 35, "positions_from_the_learned_potential_A": [[-2.45, 2.45, 6.7], [-1.23, 3.68, 8.44], [-2.45, 2.45, 10.17], [-1.23, 3.68, 11.9], [-2.45, 2.45, 13.64], [-1.23, 3.68, 15.37], [-2.45, 2.45, 17.11], [-2.45, 4.91, 6.7], [-1.23, 6.13, 8.44], [-2.45, 4.91, 10.17], [-1.23, 6.13, 11.9], [-2.45, 4.91, 13.64], [-1.23, 6.13, 15.37], [-2.45, 4.91, 17.11], [0.0, 0.0, 6.7], [-3.68, 3.68, 8.44], [0.0, 0.0, 10.17], [-3.68, 3.68, 11.9], [0.0, 0.0, 13.64], [-3.68, 3.68, 15.37], [0.0, 0.0, 17.11], [0.0, 2.45, 6.7], [1.23, 3.68, 8.44], [0.0, 2.45, 10.17], [1.23, 3.68, 11.9], [0.0, 2.45, 13.64], [1.23, 3.68, 15.37], [0.0, 2.45, 17.11], [0.0, 4.91, 6.7], [-1.23, 1.23, 8.44], [0.0, 4.91, 10.17], [-1.23, 1.23, 11.9], [0.0, 4.91, 13.64], [-1.23, 1.23, 15.37], [0.0, 4.91, 17.11], [-3.34, 3.31, 29.14], [-0.89, 2.08, 29.12], [-1.5, 3.92, 27.19], [-2.73, 1.47, 27.19], [-3.35, 3.31, 25.17], [-0.89, 2.08, 25.21], [-1.51, 3.94, 23.21], [-2.71, 1.49, 23.19], [-3.43, 3.21, 21.12], [-0.84, 2.18, 21.3], [-1.56, 3.7, 19.18], [-1.25, 6.3, 18.93], [0.33, 4.54, 29.14], [-2.11, 5.76, 29.12], [-0.28, 0.24, 27.19], [0.95, 2.7, 27.19], [0.33, 4.54, 25.17], [-2.12, 5.76, 25.21], [-0.27, 0.22, 23.19], [0.94, 2.69, 23.21], [0.37, 4.65, 21.18], [-2.15, 5.67, 21.3], [-1.06, 1.09, 18.94], [1.06, 2.85, 19.26]], "relaxed_positions_A": [[-2.45, 2.45, 6.7], [-1.23, 3.68, 8.44], [-2.45, 2.45, 10.17], [-1.23, 3.68, 11.9], [-2.46, 2.45, 13.64], [-1.22, 3.68, 15.36], [-2.42, 2.45, 17.1], [-2.45, 4.91, 6.7], [-1.23, 6.13, 8.44], [-2.45, 4.91, 10.17], [-1.23, 6.13, 11.9], [-2.45, 4.9, 13.64], [-1.21, 6.11, 15.37], [-2.47, 4.91, 17.11], [0.0, 0.0, 6.7], [-3.68, 3.68, 8.44], [0.0, 0.0, 10.17], [-3.68, 3.68, 11.9], [0.0, -0.01, 13.64], [-3.66, 3.67, 15.37], [0.02, -0.02, 17.04], [0.0, 2.45, 6.7], [1.23, 3.68, 8.44], [0.0, 2.45, 10.17], [1.23, 3.68, 11.9], [-0.0, 2.45, 13.64], [1.22, 3.67, 15.36], [-0.01, 2.44, 17.04], [0.0, 4.91, 6.7], [-1.23, 1.23, 8.44], [0.0, 4.91, 10.17], [-1.23, 1.23, 11.9], [0.01, 4.9, 13.62], [-1.24, 1.2, 15.36], [0.0, 4.84, 17.21], [-3.36, 3.33, 29.16], [-0.9, 2.1, 29.14], [-1.52, 3.94, 27.21], [-2.74, 1.49, 27.21], [-3.36, 3.33, 25.19], [-0.9, 2.1, 25.23], [-1.53, 3.95, 23.22], [-2.73, 1.51, 23.2], [-3.45, 3.24, 21.14], [-0.85, 2.19, 21.29], [-1.59, 3.69, 19.19], [-1.23, 6.32, 18.94], [0.32, 4.56, 29.16], [-2.13, 5.78, 29.14], [-0.29, 0.26, 27.21], [0.94, 2.72, 27.21], [0.32, 4.56, 25.19], [-2.13, 5.78, 25.23], [-0.29, 0.25, 23.2], [0.93, 2.71, 23.22], [0.35, 4.66, 21.19], [-2.16, 5.69, 21.29], [-1.0, 1.06, 18.95], [1.05, 2.93, 19.24]], "largest_force_eV_per_A": 0.058}, "run_times": ["structure search with the learned potential PET-MAD and D3 (59 atoms): 115 s on 16 vCPUs (AMD EPYC).", "r²SCAN+rVV10 relaxation of a slab in our DFT code, 5 runs (24 to 59 atoms): 30 to 1,366 s each on 16 vCPUs (AMD EPYC, Intel Xeon).", "r²SCAN+rVV10 single point of a slab in our DFT code (59 atoms): 2,495 s on 16 vCPUs (AMD EPYC).", "r²SCAN+rVV10 single point of a slab in our DFT code, 4 runs (24 to 59 atoms): 25 to 346 s each on 16 vCPUs (AMD EPYC)."]}